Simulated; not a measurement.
{"formula": "LiY3Si2O8F2", "space_group": "C2/c", "property": "Seebeck coefficient against doping and temperature", "of": {"carriers": "holes"}, "method": {"name": "Boltzmann equation at a constant relaxation time, on r²SCAN's bands with spin–orbit coupling", "program": "The DFT code and BoltzTraP2 26.3.1", "known_error": "In our only tests with gaps over 1 eV in r²SCAN, on three oxides and TiCoSb, whose gaps reach 2.2 eV, it fell short of all 14 measured coefficients, typically by a third. Our checks add no k-points between the lines that a note describes, so a value can occasionally be off by several times what they show, above all where many bands cross near an edge, as in a supercell."}, "notes": ["Each mass is that of one parabolic band with as many holes and the same conductivity or Seebeck coefficient.", "The values without an axis are for grains of all orientations side by side. In so low a symmetry the axes are the conductivity's principal ones, which are found anew at each doping and temperature.", "While one sign of carrier conducts, the coefficient depends on how the relaxation time changes with energy, and not on its length. The second set of values has scattering in proportion to the density of states, which in doped crystals missed measurements by more, nearly always falling short, and sometimes had the wrong sign.", "Doping only moves the Fermi level in the static crystal's bands, which is crude at 10²¹ per cm³. Phonon drag and polarons are left out, and whether the crystal can be so doped or so heated isn't calculated.", "The remaining notes are on the crystal's structure and ground state.", "The gap in r²SCAN is typically 20 to 30% too narrow, by our tests."], "caution": "Some of these results are doubtful; see the notes after them.", "structure": {"cell": {"a": 17.666, "b": 4.882, "c": 11.624, "beta": 131.18}, "sites": [["Li", "4c", 0.25, 0.25, 0], ["Y", "4e", 0, 0.7147, 0.25], ["Y", "8f", 0.1237, 0.2978, 0.5917], ["Si", "8f", 0.1405, 0.2736, 0.2948], ["O", "8f", 0.036, 0.4142, 0.1401], ["O", "8f", 0.1324, 0.0579, 0.7876], ["O", "8f", 0.1495, 0.4219, 0.4298], ["O", "8f", 0.2243, 0.3954, 0.2908], ["F", "8f", 0.0748, 0.1086, 0.9792]], "relaxed_in": "r²SCAN", "starting_structure": "a measured one from the Crystallography Open Database"}, "values": {"net_doping_per_cm3": [1e+18, 1e+19, 1e+20, 1e+21], "seebeck_coefficient_microvolt_per_K": {"300 K": [730, 532, 335, 146], "600 K": [788, 590, 391, 193], "900 K": [824, 626, 428, 230]}, "seebeck_coefficient_with_scattering_by_density_of_states_microvolt_per_K": {"300 K": [660, 462, 268, 108], "600 K": [758, 560, 363, 173], "900 K": [804, 605, 407, 212]}, "seebeck_coefficient_by_axis_microvolt_per_K": {"best conducting": {"300 K": [744, 546, 349, 156], "600 K": [789, 591, 392, 191], "900 K": [813, 614, 416, 215]}, "second": {"300 K": [704, 505, 309, 121], "600 K": [777, 579, 381, 186], "900 K": [832, 633, 436, 242]}, "third": {"300 K": [707, 509, 314, 136], "600 K": [817, 619, 422, 235], "900 K": [888, 690, 492, 300]}}, "conductivity_over_relaxation_time_1e18_per_ohm_m_s": {"300 K": [0.0047, 0.047, 0.47, 4.0], "600 K": [0.0032, 0.032, 0.31, 2.9], "900 K": [0.0024, 0.024, 0.24, 2.2]}, "conductivity_over_relaxation_time_by_axis_1e18_per_ohm_m_s": {"best conducting": {"300 K": [0.009, 0.09, 0.9, 8.3], "600 K": [0.0065, 0.065, 0.64, 5.9], "900 K": [0.0048, 0.048, 0.48, 4.5]}, "second": {"300 K": [0.0042, 0.042, 0.4, 3.1], "600 K": [0.0024, 0.024, 0.23, 2.0], "900 K": [0.0018, 0.018, 0.18, 1.6]}, "third": {"300 K": [0.001, 0.01, 0.099, 0.75], "600 K": [0.00069, 0.0069, 0.068, 0.63], "900 K": [0.00066, 0.0066, 0.066, 0.65]}}, "fermi_level_below_the_valence_band_top_eV": {"300 K": [-0.16, -0.1, -0.04, 0.04], "600 K": [-0.37, -0.26, -0.14, -0.01], "900 K": [-0.61, -0.43, -0.25, -0.06]}, "conductivity_mass_in_electron_masses": {"300 K": [5.9, 6.0, 6.1, 7.0], "600 K": [8.9, 8.9, 9.0, 9.9], "900 K": [12, 12, 12, 13]}, "seebeck_mass_in_electron_masses": {"300 K": [6.2, 6.2, 6.2, 5.8], "600 K": [4.9, 4.9, 4.9, 4.5], "900 K": [4.3, 4.3, 4.3, 4.1]}, "highest_power_factor_over_relaxation_time_1e10_W_per_m_K2_s": {"300 K": 9.0, "600 K": 11, "900 K": 12}, "doping_at_that_power_factor_per_cm3": {"300 K": 7e+20, "600 K": 1e+21, "900 K": 1e+21}, "seebeck_coefficient_at_that_power_factor_microvolt_per_K": {"300 K": 180, "600 K": 193, "900 K": 230}, "gap_of_these_bands_eV": 6.02}, "ground_state": {"method": "r²SCAN", "program": "dft", "energy_above_hull_meV_per_atom": 0, "magnetic_order": "none"}, "notes_on_the_results": {"notes": ["The holes are so heavy that they may hop rather than move in bands, which the calculation assumes.", "The bands have a gap of 6.02 eV, against a gap of 6.02 eV without spin–orbit coupling.", "Within 0.3 eV of their top, the valence bands have maxima at the zone-boundary point k = (1, 0, 0) (one valley), at the zone-boundary point k = (0.5, 0.5, −0.5) (2 valleys, 0.12 eV lower), at a point near k = (1, 0.38, −0.5) (2 valleys, 0.27 eV lower) and at Γ (one valley, 0.27 eV lower). Here k is in the reciprocal axes of the conventional cell. Valleys with a barrier of under 15 meV between them count as one. Where two bands cross, the interpolation can make the crossing look like a valley.", "The sums count the calculated bands' states within 1.2 eV of the band edges, with BoltzTraP2's limit on the Fermi function's argument (fd._FD_XMAX) set to 60. For the second set, our script finds the mean squared velocity at each energy in bins of 0.005 meV, on up to eight randomly shifted k-meshes.", "BoltzTraP2 interpolated the bands from 217 k-points that symmetry leaves distinct, and misses further points near the edges by about 2 meV. The crystal's lattice planes lie up to 8.8 Å apart, so each k-point near a band edge was put on a line of 12 across the zone, at right angles to those planes. As a check, the sums were repeated with lines of half as many, and with a Fourier series that is smoother from one line to the next, each time with other random shifts. That changes the given tables of Seebeck coefficients and conductivities by 4% or less, with a coefficient's size taken as at least 86 μV/K and at most 500.", "The highest power factor is sought among the dopings of 10¹⁷ to 10²¹ per cm³ that give the coefficient the carriers' own sign, and leave the Fermi level within 0.5 eV of the gap. At 600 and 900 K it is still rising at one of those limits."]}, "run_times": {"this_property": ["r²SCAN+SOC single point with band energies, 2 runs (32 atoms, 24 k-points): 55 s (bands at 53 k-points) and 64 s (bands at 36 k-points) on 16 vCPUs (Intel Xeon).", "r²SCAN+SOC single point with band energies (32 atoms, 24 k-points, bands at 174 k-points): 4.1 min on 16 vCPUs (Intel Xeon).", "BoltzTraP2, band interpolation and Boltzmann transport, 3 runs (32 atoms, 23 bands): from 31 s to 43 s (both of those: 217 irreducible k-points) on 4 vCPUs (AMD EPYC), summing to 1.9 min.", "BoltzTraP2, band interpolation and search for valleys (32 atoms, 23 bands, 49 irreducible k-points): 3 s on 4 vCPUs (AMD EPYC).", "Together these used 1.7 vCPU-hours."]}}